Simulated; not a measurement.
{"formula": "Ca2CuO3", "space_group": "Immm", "property": "sound speeds, the Debye temperature, and rough estimates of the thermal conductivity", "method": {"name": "Christoffel's equation for sound, starting from the crystal as relaxed in LAK", "program": "VASP 6.6.1", "in_general": "The elastic constants, from strained cells in the ground state's own method, give the speeds and the Debye temperature. Cahill's model gives the conductivity of a glass, and Slack's formula a rough one for the crystal, with no scattering calculated and the anharmonicity guessed from Poisson's ratio. In our test on 51 measured crystals, with r²SCAN's elastic constants, Slack's was typically off by a factor of 2.6, either way. The ground state's own program gives the stresses. Our own scripts fit the elastic constants to them, and apply the published formulas."}, "caution": "Some of these results are doubtful; see the notes after them.", "structure": {"cell": {"a": 3.271, "b": 3.804, "c": 12.281}, "sites": [["Ca", "4i", 0, 0, 0.3496], ["Cu", "2a", 0, 0, 0], ["O", "2d", 0.5, 0, 0.5], ["O", "4i", 0, 0, 0.161]], "relaxed_in": "LAK", "starting_structure": "a measured one from the Crystallography Open Database"}, "values": {"longitudinal_sound_speed_of_a_polycrystal_in_km/s": null, "shear_sound_speed_of_a_polycrystal_in_km/s": null, "Debye_mean_of_the_sound_speeds_in_km/s": null, "highest_sound_speed_in_any_direction_in_km/s": null, "lowest_sound_speed_in_any_direction_in_km/s": null, "acoustic_impedance_of_a_polycrystal_in_MRayl": null, "Debye_temperature_from_the_elastic_constants_in_K": null, "least_lattice_thermal_conductivity_at_300_K_by_Cahill's_model_in_W/(m_K)": null, "lattice_thermal_conductivity_at_300_K_by_Slack's_formula_in_W/(m_K)": null}, "notes_on_the_results": {"notes": ["Sound, from the elastic constants by VASP's LAK: not settled. A strained cell lies 0.2 meV per atom lower than it would if its stress were linear in the strain, so the stresses give no reliable elastic constants. That can happen where a strain lets an open shell's orbitals or spins settle into another state, or where the crystal is near an instability."]}, "run_times": {"this_calculation": ["The learned potential PET-OMat, finite-difference Hessian to precondition DFT's relaxation, 9 runs (12 atoms): 10 to 14 s each on 4 vCPUs (AMD EPYC), summing to 1.8 min.", "VASP, LAK relaxation in a fixed cell for the elastic constants, 5 runs (12 atoms, 135 k-points, spin-polarised): from 4.8 min (3 steps) to 7.8 min (2 steps) on 16 vCPUs, summing to 30 min.", "VASP, LAK relaxation in a fixed cell for the elastic constants, 4 runs (12 atoms, 135 k-points, spin-polarised, 3 steps): 5.7 to 7.2 min each on 32 vCPUs, summing to 25 min.", "Together these used 22 vCPU-hours."]}}